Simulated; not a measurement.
{"formula": "SrPt5", "space_group": "P6/mmm", "property": "plasma frequency and Fermi velocity", "method": {"name": "r²SCAN", "program": "The DFT code and BoltzTraP2 26.3.1", "known_error": "In our tests on 28 metals, its plasma frequencies missed the measured ones by 13% in the median and were mostly too high, most of all in the magnets Fe and FeSn, at 1.7 and 2.6 times the measured."}, "notes": ["BoltzTraP2 interpolated the bands from 976 irreducible k-points. The sums over the Fermi surface are at 300 K, without spin–orbit coupling. The plasma frequency is Drude's, unscreened. All electrons are taken to have one mean free path λ, which isn't calculated. Correlations that make electrons heavier are left out."], "structure": {"cell": {"a": 5.453, "c": 4.354}, "sites": [["Sr", "1a", 0, 0, 0], ["Pt", "2c", "1/3", "2/3", 0], ["Pt", "3g", 0.5, 0, 0.5]], "relaxed_in": "r²SCAN", "starting_structure": "a measured one from the Crystallography Open Database"}, "values": {"plasma_frequency_eV": 4.7, "rms_fermi_velocity_1e5_m_per_s": 5.47, "resistivity_times_mean_free_path_1e-16_ohm_m2": 13.1, "lowest_plasma_frequency_eV": 4.44, "highest_plasma_frequency_eV": 5.19, "resistivity_times_mean_free_path_along_best_axis_1e-16_ohm_m2": 10.1, "resistivity_times_mean_free_path_along_worst_axis_1e-16_ohm_m2": 15.4}, "ground_state": {"method": "r²SCAN", "program": "dft", "energy_above_hull_meV_per_atom": 0, "magnetic_order": "none"}, "notes_on_the_results": {"notes": ["The plasma frequency is 4.44 eV in the ab plane and 5.19 along c, with a root mean square of 4.70.", "The resistivity times λ is 15.4 × 10⁻¹⁶ Ω m² in the ab plane and 10.1 along c, with a harmonic mean of 13.1."]}, "run_times": {"this_property": ["r²SCAN single point with band energies, 5 runs (6 atoms, 441 k-points): from 6 s (bands at 72 k-points) to 15 s (bands at 320 k-points) on 4 vCPUs (AMD EPYC), summing to 59 s.", "r²SCAN single point with band energies, 2 runs (6 atoms, 441 k-points): 6 s (bands at 363 k-points) and 10 s (bands at 976 k-points) on 16 vCPUs (AMD EPYC).", "BoltzTraP2, band interpolation and Boltzmann transport, 4 runs (6 atoms, 5 bands): from 8 s (72 irreducible k-points) to 17 s (976 irreducible k-points) on 4 vCPUs (AMD EPYC), summing to 42 s.", "Together these used 11 vCPU-minutes."]}}